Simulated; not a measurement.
{"material": "amorphous Hf₀.₈La₀.₂O₁.₉ on GaN", "family": "amorphous insulators on GaN and silicon carbide", "design": {"channel": "GaN", "host": "Hf", "guest": "La", "share": 0.2, "nitrogen": 0}, "what": "one cell of amorphous Hf₀.₈La₀.₂O₁.₉", "formula": "Hf24La6O57", "method": "Quenched from the melt with the learned potential PET-MAD, which also gave the vibrations, and relaxed with its cell in r²SCAN (our DFT code). The gap with vibrations is from one snapshot, so its difference from the gap at rest is noisy. A gap is at Γ. It passes over one filled level for every 20 anions, and up to as many empty ones that are spread over fewer than ten atoms. The optical permittivity is from r²SCAN in VASP.", "check_against_measurements": {"summary": "Barriers for holes were compared with 18 photoemission values from three groups, mostly of simple oxides on GaN. A change of insulator within one group's values was 0.63 eV off, against 1.03 eV for predicting no change, but among the metal oxides alone it was hardly better than predicting no change. Barriers for electrons failed the same check (1.6 eV off, no better than no change), and oxynitrides, the interface's own dipole and the other properties are unchecked.", "properties": {"barrier for holes": {"bar": "missed, with an error in a change of 0.63 eV, where 0.5 was allowed and predicting no change gives 1.03", "least_change_taken_as_resolved": "0.65 eV"}}, "failed": {"barrier for electrons": "an error in a change of 1.63 eV, against a bar of 0.50 and 1.60 for predicting no change"}}, "known_limit": "Against 12 measured cases on GaN and SiC, ten of this method's conduction edges were within about 0.8 eV, as often high as low. MgO's was about 3 eV too low, and that of an oxide of Al and Ti 1.5 eV too high. So a change in the barrier for electrons between insulators was no better than predicting none.", "caveats": ["By our own rule, a cell is partly crystallised if its cations' strongest Bragg peak is over half a perfect crystal's. Glassy ones have 0.15 to 0.4 of it, and some lie between.", "The hybrid's gaps of these glasses can miss those of real films by about 2 eV either way. Silica's is 9.9 eV against a measured 8.9 (Afanas'ev and Stesmans, 2000), and MgO's barriers on GaN are 2.3 eV for holes and 0.1 for electrons, against a measured 1.2 and 2.8 (Supardan and colleagues, 2019)."], "quench_ps": 14.1, "partly_crystallised": false, "density_g_cm3": 8.312, "optical_permittivity_zz": 4.049, "gap_ev": {"r2scan": 4.568, "hse06": 5.662, "dielectric_dependent_pbe0": 6.392, "dielectric_dependent_pbe0_with_vibrations": 6.249}, "cations": {"Hf": {"anions_around": 6.25, "median_bond_angstrom": 2.097}, "La": {"anions_around": 7.167, "median_bond_angstrom": 2.507}}, "largest_force_left_ev_angstrom": 0.033, "structure_from_learned_potential": {"lattice_angstrom": [[10.631, 0.0, 0.0], [0.0, 10.631, 0.0], [0.0, 0.0, 10.631]], "sites_fractional": [["O", 0.7078, 0.75, 0.96], ["O", 0.8621, 0.6508, 0.7418], ["Hf", 0.2124, 0.6171, 0.675], ["Hf", 0.0871, 0.2665, 0.5545], ["O", 0.6738, 0.2651, 0.3178], ["La", 0.254, 0.9266, 0.4923], ["Hf", 0.7029, 0.2728, 0.7108], ["O", 0.9586, 0.1503, 0.218], ["O", 0.3973, 0.2115, 0.8757], ["O", 0.0016, 0.3705, 0.0819], ["O", 0.5643, 0.5142, 0.0134], ["O", 0.6057, 0.8123, 0.5024], ["O", 0.7165, 0.7703, 0.2594], ["O", 0.5974, 0.1134, 0.7504], ["O", 0.5131, 0.8839, 0.7674], ["Hf", 0.5065, 0.4934, 0.6495], ["O", 0.5815, 0.3322, 0.5531], ["O", 0.5087, 0.7907, 0.1412], ["Hf", 0.9395, 0.4716, 0.7276], ["La", 0.027, 0.9231, 0.1796], ["La", 0.9254, 0.1973, 0.9512], ["Hf", 0.2194, 0.2142, 0.798], ["O", 0.3922, 0.5821, 0.3152], ["La", 0.1293, 0.5484, 0.0305], ["O", 0.1415, 0.7167, 0.5183], ["O", 0.844, 0.6198, 0.477], ["O", 0.862, 0.9251, 0.0193], ["O", 0.7304, 0.0324, 0.2183], ["Hf", 0.6134, 0.1743, 0.1412], ["Hf", 0.3903, 0.9396, 0.1918], ["O", 0.914, 0.9761, 0.4474], ["Hf", 0.8977, 0.7728, 0.8997], ["O", 0.5622, 0.3751, 0.7906], ["O", 0.3747, 0.5399, 0.7923], ["Hf", 0.4163, 0.3948, 0.9273], ["Hf", 0.5947, 0.9676, 0.6163], ["Hf", 0.018, 0.6209, 0.401], ["O", 0.0187, 0.7378, 0.2659], ["Hf", 0.4587, 0.0356, 0.8674], ["O", 0.4189, 0.3411, 0.3443], ["O", 0.2221, 0.9694, 0.269], ["O", 0.0066, 0.8852, 0.7685], ["O", 0.2631, 0.2842, 0.6209], ["La", 0.4881, 0.7076, 0.9116], ["Hf", 0.2786, 0.4487, 0.4051], ["O", 0.0428, 0.3006, 0.7432], ["O", 0.3435, 0.537, 0.5574], ["O", 0.4412, 0.0494, 0.5266], ["O", 0.0857, 0.8025, 0.9901], ["O", 0.1338, 0.5027, 0.2906], ["Hf", 0.7302, 0.6993, 0.6077], ["O", 0.7441, 0.2643, 0.0528], ["Hf", 0.6935, 0.8716, 0.1088], ["Hf", 0.8234, 0.1125, 0.3623], ["O", 0.075, 0.4757, 0.5551], ["O", 0.261, 0.7759, 0.7543], ["O", 0.296, 0.0307, 0.759], ["O", 0.9208, 0.2638, 0.4351], ["O", 0.8211, 0.3757, 0.8411], ["O", 0.6384, 0.5258, 0.2629], ["O", 0.1137, 0.0908, 0.9118], ["Hf", 0.9239, 0.9959, 0.6395], ["O", 0.8471, 0.1392, 0.7284], ["O", 0.6844, 0.1037, 0.5038], ["O", 0.1675, 0.2841, 0.3794], ["O", 0.0917, 0.5621, 0.8031], ["Hf", 0.1794, 0.912, 0.8641], ["Hf", 0.5539, 0.7137, 0.3417], ["Hf", 0.0158, 0.327, 0.2659], ["O", 0.4091, 0.8402, 0.3547], ["O", 0.6089, 0.573, 0.4938], ["O", 0.0937, 0.0796, 0.5927], ["O", 0.3345, 0.9272, 0.9938], ["O", 0.4751, 0.2985, 0.0954], ["O", 0.2269, 0.3629, 0.9161], ["O", 0.7685, 0.8815, 0.6667], ["Hf", 0.5166, 0.1938, 0.4298], ["Hf", 0.4744, 0.4673, 0.1884], ["O", 0.5669, 0.0192, 0.0329], ["Hf", 0.7388, 0.4435, 0.4185], ["O", 0.8853, 0.4656, 0.2963], ["La", 0.7742, 0.4918, 0.0686], ["O", 0.4778, 0.091, 0.2676], ["O", 0.342, 0.5263, 0.0649], ["O", 0.9235, 0.6173, 0.9952], ["O", 0.802, 0.4076, 0.602], ["O", 0.601, 0.6333, 0.7278]]}, "structure_after_r2scan": {"lattice_angstrom": [[10.91, -0.024, -0.063], [-0.024, 10.584, 0.016], [-0.063, 0.016, 10.431]], "sites_fractional": [["O", 0.7134, 0.7485, 0.9613], ["O", 0.8613, 0.6458, 0.7445], ["Hf", 0.209, 0.6095, 0.6716], ["Hf", 0.0909, 0.2644, 0.5547], ["O", 0.6724, 0.2691, 0.3158], ["La", 0.2674, 0.9247, 0.5196], ["Hf", 0.7008, 0.2725, 0.7103], ["O", 0.9548, 0.1491, 0.2143], ["O", 0.3916, 0.208, 0.8797], ["O", 0.0035, 0.3664, 0.0763], ["O", 0.5627, 0.5181, 0.0083], ["O", 0.6147, 0.8176, 0.5031], ["O", 0.7174, 0.7776, 0.2637], ["O", 0.5974, 0.1143, 0.7582], ["O", 0.5058, 0.8846, 0.7574], ["Hf", 0.5046, 0.496, 0.6467], ["O", 0.579, 0.3377, 0.5514], ["O", 0.5141, 0.794, 0.1444], ["Hf", 0.9397, 0.4675, 0.7239], ["La", 0.0365, 0.9303, 0.1837], ["La", 0.9222, 0.189, 0.9547], ["Hf", 0.2141, 0.2111, 0.8072], ["O", 0.3975, 0.5879, 0.3107], ["La", 0.1318, 0.5461, 0.0307], ["O", 0.1428, 0.7052, 0.5111], ["O", 0.8407, 0.6194, 0.478], ["O", 0.8664, 0.9258, 0.0227], ["O", 0.7285, 0.0376, 0.2168], ["Hf", 0.6132, 0.1736, 0.1354], ["Hf", 0.3908, 0.9384, 0.1988], ["O", 0.8988, 0.9756, 0.4506], ["Hf", 0.8993, 0.771, 0.9028], ["O", 0.5583, 0.3747, 0.7883], ["O", 0.375, 0.5437, 0.7898], ["Hf", 0.4149, 0.3942, 0.9238], ["Hf", 0.6037, 0.9712, 0.6185], ["Hf", 0.0104, 0.6195, 0.3972], ["O", 0.0016, 0.7462, 0.2709], ["Hf", 0.4548, 0.0342, 0.8638], ["O", 0.4166, 0.3441, 0.3404], ["O", 0.2283, 0.9663, 0.2752], ["O", 0.0074, 0.8817, 0.7706], ["O", 0.2586, 0.2756, 0.6297], ["La", 0.4914, 0.709, 0.9141], ["Hf", 0.2805, 0.4588, 0.389], ["O", 0.0405, 0.2944, 0.7476], ["O", 0.3385, 0.5266, 0.5541], ["O", 0.4497, 0.0535, 0.5297], ["O", 0.0907, 0.7981, 0.9951], ["O", 0.1279, 0.5096, 0.2823], ["Hf", 0.7308, 0.6995, 0.6116], ["O", 0.7434, 0.263, 0.0497], ["Hf", 0.6974, 0.8751, 0.1084], ["Hf", 0.8201, 0.1167, 0.364], ["O", 0.0642, 0.471, 0.5597], ["O", 0.2527, 0.7782, 0.7384], ["O", 0.2901, 0.0279, 0.7566], ["O", 0.9291, 0.2574, 0.4355], ["O", 0.8192, 0.3734, 0.8388], ["O", 0.6414, 0.532, 0.2579], ["O", 0.1147, 0.0831, 0.9226], ["Hf", 0.9235, 0.9953, 0.6423], ["O", 0.8434, 0.1358, 0.7298], ["O", 0.6848, 0.1154, 0.5091], ["O", 0.1677, 0.2926, 0.3766], ["O", 0.089, 0.562, 0.8018], ["Hf", 0.1788, 0.9066, 0.8662], ["Hf", 0.5594, 0.7197, 0.3409], ["Hf", 0.0144, 0.3264, 0.2641], ["O", 0.4151, 0.8417, 0.3634], ["O", 0.6086, 0.5765, 0.4926], ["O", 0.09, 0.074, 0.5902], ["O", 0.3382, 0.9204, 0.9924], ["O", 0.4816, 0.3019, 0.0926], ["O", 0.2294, 0.3655, 0.9167], ["O", 0.7702, 0.8806, 0.6772], ["Hf", 0.5179, 0.1986, 0.4277], ["Hf", 0.4807, 0.4708, 0.1859], ["O", 0.5693, 0.0183, 0.0257], ["Hf", 0.7367, 0.4489, 0.4153], ["O", 0.8849, 0.4624, 0.2958], ["La", 0.773, 0.4902, 0.057], ["O", 0.4799, 0.0928, 0.2644], ["O", 0.3454, 0.5259, 0.0645], ["O", 0.9272, 0.6155, 0.9996], ["O", 0.8007, 0.4018, 0.5973], ["O", 0.6013, 0.6334, 0.7289]]}, "run_times": ["r²SCAN and HSE06 on the channel's crystal in our DFT code (4 atoms): 11 s on 16 vCPUs (Intel Xeon).", "melt, quench and vibrations of the glass with PET-MAD, 6 runs (87 atoms): 775 to 842 s each on 4 vCPUs (Intel Xeon).", "r²SCAN relaxation of the glass in our DFT code, 6 runs (87 atoms): 113 to 552 s each on 16 vCPUs (AMD EPYC, Intel Xeon).", "levels of the glass in our DFT code, once with HSE06 and twice with dielectric-dependent PBE0, 6 runs (87 atoms): 281 to 565 s each on 16 vCPUs (AMD EPYC).", "melt and quench of the insulator on the channel with PET-MAD, 10 runs (293 atoms): 813 to 1,729 s each on 16 vCPUs (AMD EPYC, Intel Xeon).", "r²SCAN relaxation of the stack in our DFT code, 10 runs (383 atoms): 530 to 1,262 s each on 16 vCPUs (AMD EPYC, Intel Xeon)."]}